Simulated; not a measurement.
{"formula": "ScMg", "space_group": "Pm-3m", "property": "Raman spectrum", "method": {"name": "harmonic modes at Γ, from force constants by displacements in r²SCAN", "program": "The DFT code, with our own scripts for the modes and their symmetries", "known_error": "In our tests on 8 metals, half of 23 measured Raman lines were met within 2.1%, but three were 13 to 15% off."}, "notes": ["The magnetic order has less symmetry than the atoms, and the modes are averaged over its domains, so any splitting that it causes is left out.", "Scattering by magnons is left out.", "The k-points can move a metal's low modes far: in our tests a denser mesh raised one by half in one metal, and made a large imaginary one real in another."], "caution": "The crystal's structure or ground state is in some doubt; see the notes after the results.", "values": {"lines_allowed_by_symmetry": 0, "strongest_line_cm-1": null, "strongest_line_percent_of_area": null, "strongest_line_efficiency_1e-9_per_cm_per_sr": 0, "total_efficiency_1e-9_per_cm_per_sr": 0, "lines": [], "optical_modes_by_where_symmetry_allows_them": {"infrared": "T1u"}}, "structure": {"cell": {"a": 3.598}, "sites": [["Sc", "1a", 0, 0, 0], ["Mg", "1b", 0.5, 0.5, 0.5]], "relaxed_in": "r²SCAN", "starting_structure": "a calculated one from the Materials Project"}, "ground_state": {"method": "r²SCAN", "program": "dft", "energy_above_hull_meV_per_atom": 0, "magnetic_order": "antiferromagnetic", "kind_of_order_is_decided_in_this_method": false}, "notes_on_the_results": {"notes": ["There is no first-order Raman line. Weaker scattering by pairs of phonons isn't calculated.", "A separate calculation of its harmonic spectrum, by frozen waves, found no imaginary mode at its own wavevectors.", "The remaining notes are on the crystal's structure and ground state.", "The magnetic order is undecided, since the lowest states are too close to rank with confidence. DFT often gives a metal weak moments that the real one lacks, so this one's may not be real.", "In its magnetic order, a distortion strains the crystal by up to 0.8%, which is averaged out in the structure that is given."]}, "run_times": {"this_property": ["r²SCAN finite-difference Γ-point phonons with their ground state (4 atoms, 2,250 k-points, spin-polarised): 2.7 min on 16 vCPUs (AMD EPYC)."]}}